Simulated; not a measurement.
{"formula": "CoRuGaAl", "space_group": "F-43m", "property": "orbital make-up of the electronic states", "method": {"name": "r²SCAN, with Löwdin's projections of the states", "program": "our DFT code", "known_error": "In our tests on 61 crystals, our DFT code and VASP agreed within 0.05 eV on a centre and 1 point on a share nine times in ten, but another choice of orbitals often changes a share by 10 to 60% of itself, and typically moves a centre by 0.1 eV, or by 0.3 for an early metal's d and 0.7 for a metal's p."}, "notes": ["Our DFT code projects the states on free atoms' orbitals, made orthogonal by Löwdin's method, and our own script averages over energy, so counts and shares are approximate.", "A shell's centre is the mean energy of the middle 80% of its filled states, over all its element's atoms, and its marks are the means around their 10% and 90% points. Its count includes its share of the bonds, so a formally empty shell has one too.", "Energies are from the Fermi level, and states are counted down to −12 eV, or −17 for Ga 4s, Ga 4p and Al 3p. A shell may have gaps between its marks, so its centre is a mean and needn't be a level. Weight in a distant band can pull a mark far out, and the centre too.", "Densities of states are of both spins, and are converged to about 5%, except beside narrow peaks and in dips. Those at the Fermi level are averaged over about 0.1 eV, so beside a steep edge they take in its tail.", "The rest of the states lies in shells that aren't named, such as most elements' outer s, or in no orbital, as between the atoms. Most metals' empty p shells aren't projected on, so their neighbours' counts and shares take in part of that weight.", "The remaining notes are on the crystal's structure and ground state.", "r²SCAN puts the magnetic metals Cr, Fe and Co too low in energy beside many of their compounds, so one that has been made can seem unstable, most of all where that element is among its competing phases."], "caution": "The crystal's structure or ground state is in some doubt; see the notes after the results.", "structure": {"cell": {"a": 5.854}, "sites": [["Co", "4a", 0, 0, 0], ["Ru", "4b", 0.5, 0.5, 0.5], ["Ga", "4c", 0.25, 0.25, 0.25], ["Al", "4d", 0.75, 0.75, 0.75]], "relaxed_in": "r²SCAN", "starting_structure": "a calculated one from the Alexandria database"}, "values": {"filled_shells": {"Co 3d": {"electrons_per_atom": 8.0, "centre_eV": -1.58, "lower_mark_eV": -3.5, "upper_mark_eV": -0.6}, "Ru 4d": {"electrons_per_atom": 7.7, "centre_eV": -2.4, "lower_mark_eV": -5.2, "upper_mark_eV": -0.7}, "Ga 4s": {"electrons_per_atom": 1.0, "centre_eV": -7.75, "lower_mark_eV": -9.8, "upper_mark_eV": -4.9}, "Ga 4p": {"electrons_per_atom": 2.2, "centre_eV": -4.2, "lower_mark_eV": -7.5, "upper_mark_eV": -1.3}, "Al 3p": {"electrons_per_atom": 2.1, "centre_eV": -4.18, "lower_mark_eV": -8.6, "upper_mark_eV": -1.2}}, "states_at_the_fermi_level_per_eV_per_atom": 0.27, "mean_states_per_eV_per_atom_in_ranges_from_the_fermi_level": {"−1.5 to 0 eV": 1.3, "−0.3 to 0 eV": 0.31, "0 to 0.3 eV": 0.26, "0 to 1.5 eV": 0.37}, "shares_at_the_fermi_level_percent": {"Co 3d": 36, "Ru 4d": 34, "Ga 4p": 11, "Al 3p": 10, "Ga 4s": 1, "the rest": 8}, "states_at_the_fermi_level_per_eV_per_atom_of_its_element": {"Co 3d": 0.38, "Ru 4d": 0.36, "Ga 4s": 0.008, "Ga 4p": 0.12, "Al 3p": 0.11}}, "ground_state": {"method": "r²SCAN", "program": "our DFT code", "energy_above_hull_meV_per_atom": 32, "magnetic_order": "antiferromagnetic"}, "notes_on_the_results": {"notes": ["Within 1.5 eV of the Fermi level the density of states, per eV and atom and averaged over about 0.1 eV, is highest (1.99) at −1.10 eV. It stays above half of that from −1.83 to −0.43 eV, which reaches beyond those 1.5 eV. Within 1.5 eV of the Fermi level it is lowest (0.16) at +0.75 eV.", "The remaining notes are on the crystal's structure and ground state.", "Only some starts reach its moments, and DFT often gives such a metal moments that the real one lacks, so this one's may not be real."]}, "run_times": {"this_property": ["Our DFT code, r²SCAN single point with density of states (8 atoms, 10×10×10 k-mesh, 19×19×19 k-mesh for the density of states, spin-polarised): 57 s on 16 vCPUs (AMD EPYC)."]}}